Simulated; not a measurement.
{"formula": "ZnSe", "space_group": "F-43m", "property": "a structure, formation energy and energy above competing phases from up to four learned potentials", "method": {"name": "a look by learned potentials, starting from the crystal as relaxed in r²SCAN", "program": "UPET 0.3.1; MACE 0.3.16; ASE 3.30", "run_in": "the learned potential PET-MAD", "as_run": ["Learned potentials relaxed the crystal again, with its symmetry kept, so the structure and all values here come from their relaxations and not from DFT's. They give no moments and no gap. This is PET-MAD's structure."], "in_general": "Up to four learned potentials, and not DFT, relax the crystal, its elements and its likeliest competing phases: PET-MAD 1.6 and PET-OMATPES, which learned r²SCAN, and PET-OMat and MACE-MPA-0, which learned PBE. The first that suits it gives the values. None has dispersion or tells magnetic orders apart. For nine in ten dense, nonmagnetic crystals, volume was within 1% of r²SCAN's, and energy above competing phases within 25 meV per atom. ASE relaxes each structure, and our own scripts compare their energies. A gas is taken as a solid, with a fixed correction to r²SCAN's gas in the potentials that learned that functional."}, "notes": ["potential | learned from | space group | volume (Å³ per atom) | formation energy (eV per atom) | height above the lowest mixture (meV per atom) | height above the formula's lowest other listed structure (meV per atom)", "Fixed settings of the potentials' relaxations of a crystal and its competing phases, unless a run says otherwise: BFGS moves the atoms and the cell together, in steps of up to 0.15 Å, until the forces are under 0.003 eV/Å or ten energies in a row lie within 0.04 meV per atom. It stops after 300 steps, or fewer in a cell of over 20 atoms, and has then settled only if its energy moved by under 2 meV per atom in the last fifth of those steps."], "values": {"volume_in_a_learned_potential_at_its_own_relaxed_structure_in_Å³_per_atom": 22.74, "formation_energy_in_a_learned_potential_at_its_own_relaxed_structures_in_eV_per_atom": -0.873, "energy_above_competing_phases_in_a_learned_potential_at_its_own_relaxed_structures_in_meV_per_atom": -540}, "structure": {"cell": {"a": 5.666}, "sites": [["Zn", "4a", 0, 0, 0], ["Se", "4c", 0.25, 0.25, 0.25]], "relaxed_in": "r²SCAN", "starting_structure": "a measured one from the Crystallography Open Database"}, "notes_on_the_results": {"notes": ["Learned potentials relaxed the crystal again, with its symmetry kept, so the structure and all values here come from their relaxations and not from DFT's. They give no moments and no gap. This is PET-MAD's structure.", "Relaxed ZnSe: space group F-43m, 2 atoms in the primitive cell, 22.74 Å³ per atom, 5.27 g/cm³", "{\"group\": \"F-43m\", \"cell\": {\"a\": 5.666}, \"sites\": [[\"Zn\", \"4a\", 0, 0, 0], [\"Se\", \"4c\", 0.25, 0.25, 0.25]]}", "Neighbours: Zn has 4 Se at 2.45 Å [ZnSe₄ tetrahedron]. Se has 4 Zn at 2.45 Å.", "PET-MAD | r²SCAN | F-43m | 22.74 | −0.873 | −540 | −1", "PET-OMATPES | r²SCAN | F-43m | 22.74 | −0.857 | −531 | 0", "PET-OMat | PBE | F-43m | 23.64 | −0.711 | −466 | 0", "MACE-MPA-0 | PBE | F-43m | 23.74 | −0.727 | −470 | 0", "Each potential's energies are on its own scale. It relaxed the elements too, and the listed phases that were likeliest to compete: one compound of another formula and 3 other structures of this formula. In PET-MAD the energy above these competing phases is −540 meV per atom, which is the height above the mixture. The crystal lies within 5 meV per atom of the lowest other listed structure in that potential, which counts as a tie.", "In each potential, the lowest mixture is 75% ZnSe₂ (from the Materials Project, space group Pa-3) and 25% elemental Zn (space group P6_3/mmc), by atoms. In each potential, the formula's lowest other listed structure is ZnSe (space group P6_3mc).", "Relaxing the crystal took 0 steps in PET-MAD, 0 steps in PET-OMATPES, 3 steps in PET-OMat and 3 steps in MACE-MPA-0."]}, "run_times": {"this_calculation": ["The learned potentials MACE-MPA-0, PET-MAD, PET-OMat and PET-OMATPES, relaxation in each, 8 runs: from 18 s (2 atoms) to 28 s (20 atoms) on 4 vCPUs (AMD EPYC), summing to 3.1 min."]}}